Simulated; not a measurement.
{"material": "amorphous SiO₂/largely crystalline HfO₂ with an oxide layer of 75% Li and 25% Ga", "family": "dipole layers between amorphous silica and largely crystalline hafnia", "design": {"dopant": "Li", "codopant": "Ga", "share": 25}, "added_cations_1e14_per_cm2": {"Ga": 1.81, "Li": 5.44}, "method": "Learned potentials made this structure. NEP89 quenched the two films, and PET-MAD relaxed them, and then, with every mass set to 25 u, melted the middle of the stack at 5000 K, held it at 3200 K for 4.5 ps, cooled it to 1400 K in 9 ps and then to 100 K, and relaxed it. r²SCAN at 500 eV (PAW, Γ point, dipole correction) then relaxed it for up to 12 steps, towards 0.12 eV/Å. Atoms tagged 0 stayed where the potentials put them, and those tagged 2 moved as one body. The undoped stacks' and crystalline oxides' values were calculated beforehand in the DFT code, with the same PAW files. A threshold shift is the vacuum step of a blank, which is the same stack with a layer of HfO₂, less this stack's.", "check_against_measurements": "This method missed its check: for six elements, differences between mean shifts were 0.32 V off, where 0.25 was allowed and predicting no change gives 0.44. That supports a large change's direction, and not its size. The other quantities are unchecked. No measured shift was compared for Ga. No measured shift was compared for Li.", "limits": "There is no silicon channel, gate metal or fixed charge, and the layer was put at the interface by hand. The potentials have no explicit long-range electrostatics. PET-MAD's energies favour large dipoles more than r²SCAN's do, so it probably exaggerates differences between layers. The slab's free faces can set its gap. The melt's height is fixed by an assumed volume for each oxide, which the added thickness mostly repeats.", "note": "This is one small glass. Its step scatters from glass to glass by 0.6 to 1.2 V, depending on the layer, so only the mean of many is a prediction. A state's shares are as the DFT code divides it among the atoms, and another division would give other shares.", "zero_of_the_shifts": "The blank only adds HfO₂ to HfO₂, which should shift nothing, yet its vacuum step lies 0.26 ± 0.05 V from that of the stack with no layer, for an unknown cause. So the zero of these shifts is unsure by about that much, and those from the blank were mostly more negative than the measured ones.", "threshold_shift_of_all_cells_V": {"mean": -0.715, "standard_error": 0.075, "cells": 126, "mean_from_the_stack_with_no_layer": -0.449}, "r2SCAN": {"vacuum_step_hafnia_less_silica_eV": 0.385, "slab_gap_eV": 3.654, "highest_filled_state_shares": {"O": 0.95, "Si": 0.0, "Hf": 0.05, "Li": 0.0, "Ga": 0.0}, "lowest_empty_state_shares": {"O": 0.58, "Si": 0.4, "Hf": 0.0, "Li": 0.02, "Ga": 0.0}, "threshold_shift_V": -1.651, "largest_force_left_eV_per_angstrom": 0.093, "dopants": {"Ga": {"effective_coordination_number": 4.23, "oxygen_bond_angstrom": 1.88, "share_of_its_oxygens_on_Si": 0.57, "share_of_its_oxygens_on_Hf": 0.43}, "Li": {"effective_coordination_number": 3.07, "oxygen_bond_angstrom": 1.942, "share_of_its_oxygens_on_Si": 0.72, "share_of_its_oxygens_on_Hf": 0.28}}, "Si_O_Si_bridges": 44, "oxygens_on_one_Si": 9, "O_O_bonds": 0}, "structure_from_the_learned_potentials": {"cell_angstrom": [10.5, 10.5, 28.0], "elements": "O O Si O O O O O O Si Si O Si Si Si O O O Si O O O Si O O O Si Si O O Si O O O Si O Si O O Si O O O O O Si O Si O Si Si O O Si Si Si O O O O O Si O O O O Si Si O O O O Hf O O Hf Hf O O Hf O O O Hf O O O O O O O O O Hf O O O Hf Hf O O Hf O Hf O O Hf O Hf O Hf O O O Hf O Hf Hf O O O O O Hf Hf O Hf Hf Hf Hf O O O O O O Hf O O O O Hf O O O Li O Li O Li Li Ga Li Ga O O Li O", "tags": "01111011100000101111101111100001011011100010001001100011011011101101010121122121111122211211222211222111122221212111122222112112111111221122222211111111111111", "positions_angstrom": [[4.499, 5.243, 8.221], [2.067, 2.495, 9.693], [5.789, 2.909, 13.901], [4.606, 8.666, 12.387], [2.368, 7.751, 11.253], [5.368, 9.921, 8.05], [7.096, 3.775, 14.229], [10.024, 2.729, 9.853], [0.322, 6.68, 9.995], [0.792, 3.009, 8.871], [7.914, 2.068, 6.597], [8.447, 5.785, 8.73], [2.76, 0.124, 5.856], [0.438, 2.083, 6.086], [9.257, 6.196, 10.1], [2.792, 8.955, 5.443], [1.176, 5.736, 12.424], [8.317, 7.135, 11.049], [1.608, 6.323, 11.024], [9.041, 3.047, 12.553], [0.035, 0.469, 12.986], [0.823, 3.657, 5.702], [3.86, 8.263, 10.979], [5.976, 1.236, 10.026], [5.561, 8.998, 14.918], [7.454, 3.091, 10.435], [2.645, 2.077, 11.177], [3.788, 9.513, 8.244], [1.086, 4.467, 8.152], [6.609, 2.054, 5.592], [2.963, 7.455, 6.274], [4.762, 7.056, 10.295], [4.731, 3.863, 5.966], [5.942, 2.406, 12.375], [4.369, 5.548, 9.852], [4.02, 1.155, 5.438], [3.96, 5.267, 15.01], [9.345, 8.084, 13.257], [7.455, 10.45, 13.177], [8.201, 5.135, 7.273], [9.337, 1.757, 5.844], [6.716, 5.608, 6.704], [4.121, 2.51, 10.789], [8.079, 3.522, 7.301], [2.84, 0.066, 7.476], [6.01, 0.874, 8.466], [5.412, 4.451, 10.437], [5.057, 2.26, 6.124], [9.622, 5.495, 6.503], [8.945, 3.338, 10.945], [5.83, 2.848, 10.804], [3.342, 8.028, 7.751], [1.396, 0.926, 5.396], [5.08, 5.308, 6.691], [1.513, 1.08, 13.075], [8.625, 4.059, 13.792], [7.493, 1.018, 7.787], [1.716, 2.682, 12.407], [4.608, 3.99, 14.198], [1.676, 6.366, 6.291], [2.788, 5.37, 10.266], [5.29, 7.914, 13.713], [9.39, 4.857, 10.92], [4.261, 6.503, 5.893], [3.723, 9.468, 9.875], [8.719, 5.646, 13.343], [0.707, 5.04, 6.64], [8.216, 7.063, 12.692], [0.707, 1.94, 7.668], [2.461, 0.561, 11.782], [5.08, 1.998, 7.737], [5.586, 1.563, 14.766], [9.111, 4.715, 21.065], [5.577, 10.213, 18.928], [7.369, 2.615, 16.927], [3.86, 2.128, 22.17], [7.36, 2.129, 22.172], [2.135, 10.259, 18.999], [5.609, 6.077, 22.545], [2.119, 9.025, 17.409], [0.515, 10.359, 17.013], [5.602, 7.509, 18.691], [9.002, 10.248, 18.759], [9.228, 9.029, 17.113], [0.356, 8.851, 20.789], [9.112, 3.273, 22.594], [3.859, 8.851, 20.786], [3.887, 2.768, 16.929], [7.406, 5.111, 17.008], [3.864, 6.129, 20.587], [7.385, 8.031, 16.996], [9.176, 7.54, 18.67], [7.354, 8.85, 20.787], [9.104, 9.963, 21.072], [7.358, 6.131, 20.587], [9.105, 0.829, 22.544], [2.318, 4.974, 18.712], [0.353, 6.428, 18.47], [5.607, 9.967, 21.075], [7.364, 3.6, 20.778], [2.109, 3.27, 22.588], [0.366, 1.218, 18.492], [5.625, 2.285, 18.764], [5.742, 3.759, 17.33], [9.113, 5.016, 18.935], [0.36, 6.131, 20.585], [5.612, 4.717, 21.063], [5.608, 0.832, 22.551], [0.356, 7.374, 22.175], [9.126, 2.286, 18.638], [3.858, 7.375, 22.175], [3.755, 10.407, 16.959], [9.104, 8.519, 22.599], [5.542, 4.975, 18.926], [9.114, 3.802, 17.146], [2.119, 7.526, 18.802], [7.43, 6.492, 18.457], [0.358, 2.128, 22.169], [2.107, 6.075, 22.541], [3.862, 3.599, 20.777], [2.108, 0.828, 22.542], [0.356, 0.88, 20.586], [0.434, 7.87, 16.87], [7.333, 1.169, 18.424], [7.354, 7.375, 22.176], [0.33, 5.055, 17.051], [1.985, 3.755, 17.075], [2.107, 9.962, 21.07], [5.519, 8.984, 17.228], [3.897, 6.417, 18.433], [4.522, 5.351, 16.568], [0.403, 2.514, 16.832], [2.097, 2.295, 18.671], [3.761, 7.865, 16.936], [3.866, 0.88, 20.588], [2.108, 8.518, 22.598], [3.851, 1.238, 18.49], [2.42, 4.801, 15.23], [7.355, 0.881, 20.588], [0.36, 3.6, 20.775], [5.605, 8.522, 22.604], [2.112, 4.714, 21.063], [9.108, 6.077, 22.543], [5.61, 3.275, 22.59], [4.345, 6.658, 14.218], [3.735, 1.19, 15.424], [9.507, 3.828, 15.082], [0.392, 1.05, 15.52], [8.883, 10.029, 15.359], [1.586, 4.275, 13.471], [0.119, 6.613, 13.654], [9.174, 9.906, 13.527], [6.231, 0.413, 11.912], [6.813, 0.077, 14.9], [2.063, 1.068, 14.555], [6.796, 0.075, 16.771], [3.754, 2.95, 8.905], [6.703, 7.328, 13.173]]}, "structure_after_r2SCAN": {"cell_angstrom": [10.5, 10.5, 28.0], "elements": "O O Si O O O O O O Si Si O Si Si Si O O O Si O O O Si O O O Si Si O O Si O O O Si O Si O O Si O O O O O Si O Si O Si Si O O Si Si Si O O O O O Si O O O O Si Si O O O O Hf O O Hf Hf O O Hf O O O Hf O O O O O O O O O Hf O O O Hf Hf O O Hf O Hf O O Hf O Hf O Hf O O O Hf O Hf Hf O O O O O Hf Hf O Hf Hf Hf Hf O O O O O O Hf O O O O Hf O O O Li O Li O Li Li Ga Li Ga O O Li O", "tags": "01111011100000101111101111100001011011100010001001100011011011101101010121122121111122211211222211222111122221212111122222112112111111221122222211111111111111", "positions_angstrom": [[4.499, 5.243, 8.221], [2.126, 2.552, 9.622], [5.961, 3.026, 13.784], [4.732, 8.803, 12.297], [2.454, 7.815, 11.271], [5.368, 9.921, 8.05], [7.248, 3.904, 14.161], [10.053, 2.654, 9.839], [0.437, 6.741, 9.91], [0.792, 3.009, 8.871], [7.914, 2.068, 6.597], [8.447, 5.785, 8.73], [2.76, 0.124, 5.856], [0.438, 2.083, 6.086], [9.379, 6.224, 10.018], [2.792, 8.955, 5.443], [1.223, 5.805, 12.372], [8.46, 7.187, 10.937], [1.688, 6.399, 10.991], [9.07, 3.109, 12.457], [0.304, 0.535, 12.832], [0.823, 3.657, 5.702], [3.924, 8.36, 10.95], [6.036, 1.299, 10.005], [5.8, 9.138, 14.759], [7.526, 3.201, 10.281], [2.806, 2.216, 11.07], [3.788, 9.513, 8.244], [1.086, 4.467, 8.152], [6.609, 2.054, 5.592], [2.963, 7.455, 6.274], [4.818, 7.186, 10.204], [4.731, 3.863, 5.966], [6.048, 2.53, 12.256], [4.455, 5.651, 9.85], [4.02, 1.155, 5.438], [4.174, 5.395, 14.842], [9.526, 8.175, 13.116], [7.693, 10.58, 12.988], [8.201, 5.135, 7.273], [9.337, 1.757, 5.844], [6.716, 5.608, 6.704], [4.23, 2.743, 10.59], [8.079, 3.522, 7.301], [2.84, 0.066, 7.476], [6.01, 0.874, 8.466], [5.572, 4.648, 10.455], [5.057, 2.26, 6.124], [9.622, 5.495, 6.503], [9.002, 3.383, 10.861], [5.923, 2.992, 10.704], [3.342, 8.028, 7.751], [1.396, 0.926, 5.396], [5.08, 5.308, 6.691], [1.764, 1.176, 12.964], [8.768, 4.172, 13.683], [7.493, 1.018, 7.787], [1.895, 2.794, 12.317], [4.774, 4.109, 14.009], [1.676, 6.366, 6.291], [2.881, 5.452, 10.262], [5.473, 8.052, 13.585], [9.578, 4.861, 10.788], [4.261, 6.503, 5.893], [3.699, 9.542, 9.852], [8.845, 5.742, 13.206], [0.707, 5.04, 6.64], [8.377, 7.169, 12.573], [0.707, 1.94, 7.668], [2.753, 0.704, 11.69], [5.08, 1.998, 7.737], [5.814, 1.664, 14.621], [9.399, 4.872, 20.853], [5.855, 10.369, 18.728], [7.66, 2.748, 16.737], [4.147, 2.286, 21.958], [7.647, 2.286, 21.96], [2.415, 10.406, 18.779], [5.896, 6.235, 22.333], [2.401, 9.159, 17.199], [0.78, 10.476, 16.808], [5.882, 7.656, 18.496], [9.288, 10.393, 18.554], [9.516, 9.155, 16.927], [0.643, 9.009, 20.577], [9.4, 3.43, 22.382], [4.147, 9.008, 20.574], [4.16, 2.906, 16.732], [7.692, 5.251, 16.804], [4.151, 6.286, 20.375], [7.668, 8.166, 16.796], [9.468, 7.691, 18.464], [7.641, 9.007, 20.575], [9.392, 10.121, 20.86], [7.645, 6.288, 20.375], [9.393, 0.986, 22.333], [2.592, 5.129, 18.519], [0.644, 6.572, 18.26], [5.895, 10.125, 20.863], [7.652, 3.758, 20.567], [2.396, 3.428, 22.376], [0.644, 1.345, 18.287], [5.907, 2.437, 18.558], [6.029, 3.893, 17.13], [9.393, 5.173, 18.727], [0.648, 6.289, 20.373], [5.9, 4.874, 20.852], [5.896, 0.99, 22.339], [0.644, 7.532, 21.963], [9.415, 2.434, 18.457], [4.146, 7.532, 21.963], [4.038, 10.542, 16.765], [9.391, 8.676, 22.387], [5.833, 5.126, 18.71], [9.393, 3.933, 16.98], [2.397, 7.681, 18.593], [7.711, 6.636, 18.248], [0.646, 2.285, 21.957], [2.395, 6.233, 22.329], [4.15, 3.757, 20.565], [2.395, 0.986, 22.33], [0.643, 1.038, 20.374], [0.712, 7.986, 16.636], [7.615, 1.314, 18.232], [7.642, 7.532, 21.964], [0.608, 5.177, 16.861], [2.25, 3.878, 16.916], [2.395, 10.12, 20.858], [5.796, 9.124, 17.05], [4.183, 6.565, 18.236], [4.793, 5.481, 16.366], [0.678, 2.638, 16.629], [2.369, 2.439, 18.48], [4.046, 7.997, 16.736], [4.153, 1.038, 20.376], [2.395, 8.675, 22.386], [4.135, 1.384, 18.287], [2.638, 4.954, 15.074], [7.643, 1.038, 20.376], [0.648, 3.758, 20.563], [5.892, 8.679, 22.392], [2.399, 4.872, 20.852], [9.396, 6.235, 22.331], [5.898, 3.432, 22.378], [4.53, 6.788, 14.046], [4.002, 1.297, 15.28], [9.753, 3.958, 14.895], [0.636, 1.166, 15.355], [9.129, 10.164, 15.163], [1.684, 4.37, 13.432], [0.247, 6.697, 13.663], [9.402, 10.01, 13.346], [6.391, 0.562, 11.814], [7.095, 0.211, 14.731], [2.324, 1.156, 14.434], [7.069, 0.214, 16.587], [3.753, 3.188, 8.763], [6.865, 7.461, 13.012]]}, "run_times": ["melt and quench of 2 cells with the learned potential PET-MAD, 64 runs (158 atoms): 2,067 to 6,569 s each on 4 vCPUs (AMD EPYC, Intel Xeon).", "r²SCAN relaxation, 126 runs (158 atoms): 96 to 869 s each on 16 vCPUs (AMD EPYC, Intel Xeon).", "HSE06 single point, 4 runs (158 atoms): 362 to 880 s each on 16 vCPUs (AMD EPYC, Intel Xeon)."]}